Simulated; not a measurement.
{"formula": "BaYGe4N7", "space_group": "P6_3mc", "property": "electric field gradients and quadrupole couplings", "method": {"name": "r²SCAN", "program": "dft", "known_error": "In our tests on 74 crystals, 83 quadrupole couplings of various elements lay typically 10% from the measured ones, and within 25% four times in five, though small ones can be far off."}, "notes": ["The gradients are for atoms at rest. Vzz is the tensor's principal value of largest size. A coupling is the size of eQVzz/h, for the isotope's tabulated quadrupole moment Q (Stone, IAEA, INDC(NDS)-0833, 2021). A site's number counts its element's sites in the structure's order.", "The remaining notes are on the crystal's structure and ground state.", "The gap in r²SCAN is typically 20 to 30% too narrow, by our tests."], "structure": {"cell": {"a": 6.288, "c": 10.272}, "sites": [["Ba", "2b", "1/3", "2/3", 0], ["Y", "2b", "1/3", "2/3", 0.3724], ["Ge", "2a", 0, 0, 0.448], ["Ge", "6c", 0.1734, 0.8266, 0.6828], ["N", "2a", 0, 0, 0.2563], ["N", "6c", 0.1581, 0.8419, 0.5053], ["N", "6c", 0.4933, 0.5067, 0.7398]], "relaxed_in": "r²SCAN", "starting_structure": "a guess, made by putting other elements into another crystal's structure, and relaxing or resizing it with learned potentials"}, "values": {"sites": {"Ba": {"Vzz_1e21_V_per_m2": 0.23, "asymmetry": 0.0, "isotope": "137Ba", "quadrupole_coupling_size_MHz": 1.3, "highest_NQR_line_MHz": 0.65}, "Y": {"Vzz_1e21_V_per_m2": -1.09, "asymmetry": 0.0}, "Ge1": {"Vzz_1e21_V_per_m2": 11.4, "asymmetry": 0.0, "isotope": "73Ge", "quadrupole_coupling_size_MHz": 54.1, "highest_NQR_line_MHz": 9.02}, "Ge2": {"Vzz_1e21_V_per_m2": 13.9, "asymmetry": 0.2, "isotope": "73Ge", "quadrupole_coupling_size_MHz": 65.8, "highest_NQR_line_MHz": 10.9}, "N1": {"Vzz_1e21_V_per_m2": -0.077, "asymmetry": 0.0, "Vzz_axis": "along c (towards a neighbouring Ge)", "isotope": "14N", "quadrupole_coupling_size_MHz": 0.038, "highest_NQR_line_MHz": 0.029}, "N2": {"Vzz_1e21_V_per_m2": 5.14, "asymmetry": 0.68, "Vzz_axis": "at 43° to its shortest bond (to Ge)", "isotope": "14N", "quadrupole_coupling_size_MHz": 2.54, "highest_NQR_line_MHz": 2.34}, "N3": {"Vzz_1e21_V_per_m2": 5.61, "asymmetry": 0.62, "Vzz_axis": "at right angles to c", "isotope": "14N", "quadrupole_coupling_size_MHz": 2.77, "highest_NQR_line_MHz": 2.51}}}, "ground_state": {"method": "r²SCAN", "program": "dft", "energy_above_hull_meV_per_atom": 0, "magnetic_order": "none"}, "notes_on_the_results": {"notes": ["By Löwdin's projections, N1's p orbital along the axis of Vzz holds 1.42 electrons, and the two across it 1.43 each on average; N2's p orbital along the axis of Vzz holds 1.31 electrons, and the two across it 1.55 each on average; N3's p orbital along the axis of Vzz holds 1.30 electrons, and the two across it 1.55 each on average. These counts move charge from anions to cations, so they compare only between sites with like neighbours, and to about 0.03 electron. In our tests such counts followed large changes of a gradient, but not always those of about 10%."]}, "run_times": {"this_property": ["r²SCAN single point with electric field gradients (26 atoms, 144 k-points): 35 s on 4 vCPUs (AMD EPYC).", "r²SCAN single point (26 atoms, 144 k-points): 55 s on 4 vCPUs (AMD EPYC).", "Together these used 6.0 vCPU-minutes."]}}